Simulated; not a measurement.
{"formula": "Y2PdAu", "space_group": "P2_1/m", "property": "surface energy and work function", "of": {"face": "(0 0 1)", "termination": "Y, with Au at 0.98 Å beneath it as cut"}, "method": {"name": "r²SCAN on a slab", "program": "dft", "known_error": "In our r²SCAN tests, work functions were 0.2 eV too low on average and up to 0.7 (37 faces of 16 crystals), and five elements' mean surface energies within 21% of measurement; compounds' are untested."}, "notes": ["The surface stress is rough: in our test on one face of a metal, it went from 0.8 to 1.9 N/m with the mesh and the thickness.", "The cut breaks 15.4 Y–Au (3.04 Å), 7.7 Y–Pd (3.02 Å) and 7.7 Y–Y (3.69 Å) bonds per nm², for the two new faces together.", "The slab is bare and stoichiometric. A learned potential (PET-OMat) chose its cut and starting positions, from which r²SCAN relaxed it. A reconstruction may have been missed, and no other thickness was tried.", "The values leave out spin–orbit coupling."], "caution": "The crystal's structure or ground state is in some doubt; see the notes after the results.", "structure": {"cell": {"a": 5.649, "b": 4.608, "c": 7.552, "beta": 109.77}, "sites": [["Y", "2e", 0.2204, 0.25, 0.4319], ["Y", "2e", 0.2284, 0.25, 0.9299], ["Pd", "2e", 0.6705, 0.25, 0.2936], ["Au", "2e", 0.6705, 0.25, 0.7917]], "relaxed_in": "r²SCAN", "starting_structure": "a calculated one from the Alexandria database", "slab": {"atoms": 16, "thickness_A": 14.2, "surface_cell": {"a": 4.61, "b": 5.65, "gamma": 90.0}}}, "values": {"surface_energy_J_per_m2": 1.28, "work_function_eV": 2.63, "tensile_surface_stress_averaged_over_directions_N_per_m": 1.3, "outer_atoms_move_out_from_slab_middle_A": {"Y": -0.2}}, "ground_state": {"method": "r²SCAN", "program": "dft", "energy_above_hull_meV_per_atom": 0, "magnetic_order": "none"}, "notes_on_the_results": {"notes": ["Another cut of this face gives 1.35 J/m².", "The remaining notes are on the crystal's structure and ground state.", "Learned potentials relaxed some other structures of this formula and put them higher, and DFT didn't calculate them, so one may still be lower."]}, "run_times": {"this_property": ["The learned potential PET-OMat, first guess at the structure, which DFT may not use (8 atoms): 10 s on 4 vCPUs (AMD EPYC).", "The learned potential PET-OMat, screening and relaxations of candidate slabs, 3 runs (at most 112 atoms): from 25 s (1 face) to 2.6 min (15 faces) on 16 vCPUs, summing to 3.8 min.", "r²SCAN relaxation in a fixed cell, 5 runs (cell with vacuum): from 10 s (16 atoms, 56 k-points, 5 steps) to 2.7 min (24 atoms, 40 k-points, 4 steps) on 16 vCPUs, summing to 5.2 min.", "r²SCAN single point, 8 runs: from 20 s (24 atoms, 84 k-points, cell with vacuum) to 66 s (24 atoms, 96 k-points, cell with vacuum) on 16 vCPUs, summing to 4.3 min.", "Together these used 3.6 vCPU-hours.", "These runs were for 5 cuts of its faces together."]}}